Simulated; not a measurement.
{"series": "Rh(EtCp)(cod)* + O* → Rh(cyclo[C(CHCH3)CHCHCHCH])(cod)* + OH* (EtCp is ethylcyclopentadienyl, C7H9) (cod is 1,5-cyclooctadiene, C8H12) on Rh(111)", "what_changes": "the layer that covers the face", "about": "These values are gathered from the members' own records, and the series may have further members that aren't given here. A pair of members is compared in the methods that have both. The methods disagree on it if two put it in opposite orders, each by more than any stated margin, and it's otherwise too close to tell if one is within that margin. Signs are counted likewise. A percentage is null where the mean size is within the margin. Agreement between methods doesn't show that they're right.", "quantities": [{"quantity": "the top above the reactants, in eV", "methods_and_checks": ["Plane-wave PAW DFT. rev-vdW-DF2 made the structures and vibrations, from starts that learned potentials proposed, and r²SCAN+rVV10, optB88-vdW and RPBE are single points on those structures. optB88-vdW is close kin to rev-vdW-DF2, so their agreement shows little. RPBE has no dispersion, so it binds large fragments too weakly, to the slab and to each other. A star marks what is adsorbed. Energies are electronic, with no zero-point energy unless they say so. PET-MAD ran with D3 dispersion. A covered cell keeps its whole layer, and no barrier to getting through that is counted. Against 15 barriers of small molecules on Ru, Rh, Ir and NiAl, derived from measurements (three are those of functionals that match molecular beams, one of them RPBE), the mean absolute error was 0.41 eV (46% of the mean size) in rev-vdW-DF2, 0.50 (55%) in r²SCAN+rVV10, 0.35 (39%) in optB88-vdW and 0.16 (18%) in RPBE. On average rev-vdW-DF2 put the 7 from the gas 0.56 eV (77%) too low, the 5 splittings on the surface 0.29 eV (31%) too low and the 3 recombinations 0.28 eV (22%) too high. In rev-vdW-DF2, 29 differences between them of over 0.2 eV (0.87 on average) were 58% off, and 86% had the right sign. So rev-vdW-DF2 missed our pass mark (0.2 eV and 25%, with differences under 50% off and 85% right in sign). RPBE met it. Trends between faces are barely tested. No measured case had a halogen, a precursor or a large ligand, or was on Mo or a silicide. That check is of clean faces. Among spectators only two values were checked, water's binding among O on Ru and CO's barrier to burning among O on Rh (with 0.44 of a layer, against the measured 0.5), and the mean absolute error was 0.18 eV (20% of the mean size) in rev-vdW-DF2, 0.33 (37%) in r²SCAN+rVV10, 0.18 (21%) in optB88-vdW and 0.27 (30%) in RPBE. These are too few for a pass."], "members": [{"member": "none", "rev-vdW-DF2": 0.97, "r²SCAN+rVV10": 0.99, "optB88-vdW": 1.04, "RPBE": 1.14}, {"member": "O*, 12 in the cell, or 7.6 a nm²", "note": "Its own record lists doubts. ", "rev-vdW-DF2": 0.73, "r²SCAN+rVV10": 0.74, "optB88-vdW": 0.77, "RPBE": 0.97}], "agreement": {"margin": 0.05, "all methods but RPBE": {"on_each_member's_sign": {"agree": 2, "disagree": 0}, "on_each_pair's_order": {"agree": 1, "disagree": 0}}, "all methods": {"on_each_member's_sign": {"agree": 2, "disagree": 0}, "on_each_pair's_order": {"agree": 1, "disagree": 0}}, "r²SCAN+rVV10 against rev-vdW-DF2": {"on_each_member's_sign": {"agree": 2, "disagree": 0}, "on_each_pair's_order": {"agree": 1, "disagree": 0}, "mean_difference": 0.015, "mean_absolute_difference_as_percent_of_the_mean_size": 1.8, "mean_absolute_difference_in_changes_between_members_as_percent_of_their_mean_size": 4.2}, "optB88-vdW against rev-vdW-DF2": {"on_each_member's_sign": {"agree": 2, "disagree": 0}, "on_each_pair's_order": {"agree": 1, "disagree": 0}, "mean_difference": 0.055, "mean_absolute_difference_as_percent_of_the_mean_size": 6.5, "mean_absolute_difference_in_changes_between_members_as_percent_of_their_mean_size": 12.5}, "RPBE against rev-vdW-DF2": {"on_each_member's_sign": {"agree": 2, "disagree": 0}, "on_each_pair's_order": {"agree": 1, "disagree": 0}, "mean_difference": 0.205, "mean_absolute_difference_as_percent_of_the_mean_size": 24.1, "mean_absolute_difference_in_changes_between_members_as_percent_of_their_mean_size": 29.2}}}]}